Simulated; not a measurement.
{"formula": "Na3DyBi2Se6", "space_group": "C2/m", "property": "band gap", "method": {"name": "HSE06, without phonons or spin–orbit coupling, but for the values that name the coupling", "program": "Our DFT code (and our DFT code for the ground state's spin–orbit coupling)", "known_error": "In our tests on 56 compounds of Tl, Pb or Bi, HSE06 without spin–orbit coupling missed the measured gap by 0.5 eV on average, and was usually too wide."}, "notes": ["HSE06's band edges were sought on its k-mesh, at points where the ground state's bands lie at or near their edges, and where its own levels pointed to a narrower gap. So a place that symmetry doesn't fix is usually taken from those bands, and is only rough.", "Real 4f levels can lie within the gap, and absorb light below it.", "In our tests on 16 gaps under 4 eV, HSE06 with the coupling was 0.2 eV narrower than measured on average, and it can be 1 eV narrower in an ionic crystal.", "Coordinates of k are in the reciprocal axes of the conventional cell.", "The remaining notes are on the crystal's structure and ground state.", "Dy is calculated as trivalent, with its 4f electrons held in the core, so their moment and levels are left out. Its PAW file is pslibrary's, regenerated with an added f projector that was set by agreement with VASP."], "structure": {"cell": {"a": 7.212, "b": 12.491, "c": 7.321, "beta": 109.18}, "sites": [["Na", "2a", 0, 0, 0], ["Na", "4g", 0, 0.3278, 0], ["Dy", "2d", 0, 0.5, 0.5], ["Bi", "4h", 0, 0.166, 0.5], ["Se", "4i", 0.2534, 0, 0.7393], ["Se", "8j", 0.2424, 0.3368, 0.738]], "relaxed_in": "r²SCAN+rVV10", "starting_structure": "a calculated one from the Alexandria database"}, "values": {"band_gap_eV": 2.39, "gap_type": "indirect", "valence_top_at": "zone-boundary point k = (0, 1, 0)", "conduction_bottom_at": "near k = (0, 0, 0.33)", "least_direct_gap_eV": 2.66, "least_direct_gap_at": "zone-boundary point k = (0, 0, 0.5)", "band_gap_with_spin_orbit_eV": 1.77, "least_direct_gap_with_spin_orbit_eV": 2.04}, "ground_state": {"method": "r²SCAN+rVV10", "program": "Our DFT code, and our DFT code for spin–orbit coupling", "energy_above_hull_meV_per_atom": 3, "band_gap_eV": 2.13, "band_gap_with_spin_orbit_eV": 1.51, "magnetic_order_without_4f_moments": "none"}, "notes_on_the_results": {"notes": ["The gap with spin–orbit coupling is HSE06's, less the 0.62 eV that the coupling takes from the gap in r²SCAN+rVV10 on this structure. That is only an estimate. The least direct gap with it is estimated in the same way. HSE06 itself wasn't run with the coupling, which the build that ran it can't add with 4f electrons in the core.", "The remaining notes are on the crystal's structure and ground state.", "The earlier builds can't add it with PAW files that hold 4f electrons in the core. The two runs' gaps are 1.50 eV with the coupling and 2.13 eV without it, and the gap that is given adds that change to the ground state's own."]}, "run_times": {"this_property": ["Our DFT code, HSE06 single point with band energies (12 atoms, 36 k-points, bands at 7 k-points): 2.6 min on 16 vCPUs (Intel Xeon)."]}}